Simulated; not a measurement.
{"formula": "BaAl4O7", "space_group": "Pmn2_1", "property": "point defect", "of": {"defect": "Ti on Al's site", "site": ["Al", "4b", 0.1188, 0.6794, 0.4802]}, "method": {"name": "r²SCAN supercell at one k-point, searched from several starting structures in PBEsol, relaxed in VASP, given its energies by single points in our DFT code, corrected for its size, and set against HSE06's band edges", "program": "VASP 6.6.1 for the supercells' structures, with our DFT code for their energies, our DFT code for the band edges and the permittivity, and pydefect 0.10.1 for the correction", "known_error": "Twenty-nine levels of Ti to Cu, nearly all in tetrahedral semiconductors, were 0.2 eV from measured ones on average, but both in gaps of over 3.5 eV were 0.8 too high; formation energies were 0.5 eV off for Schottky and Frenkel pairs, nearly all in halides, and a like calculation of neutral oxygen vacancies was 0.8 eV off. All those tests but the oxygen vacancies' had VASP's energies for the supercells, and not our DFT code's. The cells weren't relaxed again in our DFT code, which would usually change the energies only slightly. A capture's relaxation and emission peak are more sensitive to that."}, "notes": ["Charges from +1 to −1 were calculated, in a supercell of 96 atoms whose images lie 10.3 Å apart. There, at one mean-value k-point, away from Γ, VASP relaxed twelve defect structures with PBEsol, and then, with r²SCAN, the best at each charge that the defect held. A relaxation stops, often at its first step in the second functional, once it is predicted to gain under 4 meV more in the first or 8 meV in the second, and that gain is counted. One that runs out of steps may have up to 50 meV left. The size correction (after Kumagai and Oba) uses a static permittivity of 9.0 to 12.8 by axis. Of two sites it is on the one that is lowest at a charge of +1, by 0.27 eV in PBEsol. Its other charges were started only there, and on another site its levels may differ.", "Where Ti has a partly filled d or f shell, its levels are less sure, since r²SCAN misplaces such a shell.", "The remaining notes are on the crystal's structure and ground state.", "The gap in r²SCAN is typically 20 to 30% too narrow, by our tests."], "caution": "Some of these results are doubtful; see the notes after them.", "structure": {"cell": {"a": 12.823, "b": 5.151, "c": 4.902}, "sites": [["Ba", "2a", 0, 0.1774, 0], ["Al", "4b", 0.1188, 0.6794, 0.4802], ["Al", "4b", 0.2495, 0.1781, 0.4708], ["O", "2a", 0, 0.7966, 0.3668], ["O", "4b", 0.1324, 0.735, 0.8288], ["O", "4b", 0.1365, 0.3515, 0.4076], ["O", "4b", 0.2232, 0.8641, 0.3259]], "relaxed_in": "r²SCAN", "starting_structure": "a calculated one from the Alexandria database"}, "values": {"host_band_gap_eV": 6.06, "stable_charges": [1, 0, -1], "transition_levels": [{"charges": "+1/0", "above_valence_band_eV": 4.98, "below_conduction_band_eV": 1.08}, {"charges": "0/-1", "above_valence_band_eV": 5.89, "below_conduction_band_eV": 0.17}], "formation_energy_with_fermi_level_at_valence_band_top_eV": {"+1": -3.7, "0": 1.28, "-1": 7.17}, "formation_energy_with_fermi_level_in_mid_gap_eV": -0.67, "growth_for_these_energies": {"favours_the_defect": "most", "chemical_potentials_from_elements_at_0_K_eV": {"Ti": -0.81, "Al": -1.1}, "in_equilibrium_with": ["the phases into which the crystal would decompose, in its place", "solid Ba₂Al₆O₁₁ (structure by analogy)", "solid Ba₇Al₆₄O₁₀₃ from the Materials Project", "solid TiO from the Materials Project", "solid Ba₂Ti₁₃O₂₂ from the Materials Project"]}, "unpaired_electrons": {"+1": 0, "0": 1, "-1": 0}, "capture_of_a_carrier": {"charge_before": 0, "captures": "hole", "zero_phonon_line_eV": 4.98, "relaxation_energy_eV": 1.5, "mean_phonon_energy_meV": 79, "huang_rhys_factor": null, "classical_barrier_to_nonradiative_capture_eV": null, "emission_peak_if_radiative_eV": 3.48, "emission_width_at_300_K_eV": 0.85}}, "ground_state": {"method": "r²SCAN", "program": "our DFT code", "energy_above_hull_meV_per_atom": 38, "magnetic_order": "none"}, "notes_on_the_results": {"notes": ["Aligned by the mean electrostatic potential, HSE06's valence-band top lies 0.82 eV below r²SCAN's, and its conduction-band bottom 0.17 eV above r²SCAN's, whose gap is 5.07 eV with the supercell's settings. Unless it is said below, a deep level stays put while those edges move, so its depth changes by that edge's shift.", "The formation energies and levels are from single points in our DFT code with r²SCAN, at the same k-point, on the structures that VASP relaxed: the perfect cell's and the defect's at charges of +1, 0 and −1. The elements' energies are our DFT code's too, as the chemical potentials are. The structures, the spins, the orbitals that decide which states count and the relaxation that follows a capture are VASP's. So are r²SCAN's own gap and band edges above, and the energy by which the perfect crystal traps a carrier, which therefore compares only roughly with the energies here.", "At a charge of +1, it has 4 O at 1.79 to 1.90 Å, where Al had 4 O at 1.73 to 1.81 Å. At a charge of 0, with one unpaired electron and 92% of the atoms' spin on one Ti, it has 4 O at 1.86 to 2.04 Å, where Al had 4 O at 1.73 to 1.81 Å. At a charge of −1, it has 4 O at 1.85 to 2.04 Å, where Al had 4 O at 1.73 to 1.81 Å, and lies 0.3 Å off the site, and one O atom has moved 0.9 Å off its site.", "These energies put the crystal 38 meV per atom above its competing phases of other formulas, so it is taken as level with them, which narrows the chemical potentials' range or fixes them.", "At a charge of 0 the defect can capture a hole from the valence-band top, which frees 4.98 eV. The atoms then move, by 3.9 amu^½ Å in mass-weighted distance, and give 1.50 eV to phonons, so the emission peaks at 3.48 eV. Of that relaxation, 0.46 eV is the correction for the cell's size, mostly for the ions' polarisation beyond it. The motion and its forces are only those within the cell. By the forces that set off that motion, the phonons' mean energy is 79 meV. That makes the band 0.81 eV wide at half its height in the cold, and 0.85 eV at 300 K. The classical barrier to capture and the Huang–Rhys factor are too sensitive to the small forces that were left on the initial structure to be given. Any error in HSE06's gap passes into these energies. Stiff modes rule the phonons' mean energy, so a Huang–Rhys factor made from it would be a lower bound. This isn't the light of a transition within Ti's own d or f shells, which wasn't calculated. The hole is taken from its band's edge, though by this method it first traps itself in this crystal, by 1.15 eV, which would lower the zero-phonon line by as much. In our tests in GaN, this method's emission peaks were 0.15 to 0.9 eV too low.", "O₂ is taken as no richer than at 1000 K and 1 bar, and all else is at 0 K. With the Fermi level less than 3.70 eV above the valence-band top its energy is below zero, so it would form until it had pushed the Fermi level back.", "The level (0/−1) lies inside r²SCAN's own conduction band, and would leave the gap if it moved with that edge to HSE06's. Each charge's spin was chosen at a k-point that splits degenerate levels, and in PBEsol unless another came close there, so a higher one may be the true one. Only the nearest neighbours are listed, so longer bonds may be left out. HSE06 often makes so wide a gap too narrow, by a few tenths of an eV or, in the widest, by over 2 eV, so levels may lie further from one edge or both than is given, and one just inside the true gap may be missed. The edges' error also passes into the formation energies of charged states, and of those with a shallow or localised carrier.", "The remaining notes are on the crystal's structure and ground state.", "Another structure of this formula, one built by analogy with a form of SrAl₄O₇, in space group C2/c, lies 21 meV per atom below the crystal."]}, "run_times": {"this_property": ["Our DFT code, r²SCAN single point (24 atoms, 32 k-points): 23 s on 4 vCPUs (AMD EPYC).", "Our DFT code, HSE06 single point (24 atoms, 18 k-points): 61 s on 16 vCPUs (AMD EPYC).", "Our DFT code, r²SCAN single point with band energies (24 atoms, 64 k-points, bands at 4 k-points): 34 s on 4 vCPUs (AMD EPYC).", "Our DFT code, r²SCAN DFPT Γ-point phonons, permittivity and Born charges with their ground state (24 atoms, 32 k-points, further k-points of its own for the field's response): 64 s on 16 vCPUs (AMD EPYC).", "pydefect, finite-size charge corrections, 13 runs: 2 to 3 s each on 4 vCPUs, summing to 32 s.", "Our DFT code, r²SCAN single point, 4 runs (96 atoms, 1 k-point): from 37 s to 2.0 min (spin-polarised) on 4 vCPUs (Intel Xeon), summing to 4.8 min.", "Its runs, timed or not, include those on the perfect crystal, and any on an element, but not those behind its hull of competing phases."]}}